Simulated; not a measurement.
{"formula": "BaAu2Ge2", "space_group": "I4/mmm", "property": "relaxed structure and formation energy", "method": {"name": "r²SCAN", "program": "our DFT code", "known_error": "On alloys and other crystals with few anions or none in our tests, it missed measured formation enthalpies by 0.05 eV per atom and volumes by 1.5% on average. Its competing phases and elements may have used any of our builds. Put on one zero, their energies agreed within 0.13 meV per atom in nine of ten, but about one magnetic run in fifty ended in another state."}, "notes": ["A learned potential took the relaxation's first steps, and DFT finished it. No distortion of lower symmetry was looked for, except any that an order of spins or orbitals brings, so the crystal may be unstable against one.", "The values with spin–orbit coupling rest on a further run, with no atom moved. All the others leave it out. In our tests on six compounds, our DFT code and VASP differed by 0.01 eV per atom on average in the coupling's effect on the formation energy.", "The hull is built from a list of measured and predicted phases of these elements, in the same method. Most of those were relaxed by a learned potential and then loosely by DFT, which in a few left the potential's cell as it was.", "In our tests the cohesive energies of 22 transition metals missed by 0.4 eV per atom on average, and a compound carries its elements' errors in proportion.", "The states at the Fermi level are averaged over about 0.1 eV.", "The formation energy is relative to bcc Ba, fcc Au and diamond Ge."], "values": {"formation_energy_eV_per_atom": -0.486, "energy_above_hull_meV_per_atom": 47, "cohesive_energy_eV_per_atom": 3.81, "band_gap_eV": 0.0, "states_at_fermi_level_per_eV_per_atom": 0.47, "unenhanced_sommerfeld_coefficient_mJ_per_K2_per_mol_of_atoms": 1.1, "density_g_per_cm3": 9.64, "volume_Å3_per_atom": 23.3, "magnetic_order": "none", "formation_energy_with_spin_orbit_eV_per_atom": -0.503, "band_gap_with_spin_orbit_eV": 0.0, "states_at_fermi_level_with_spin_orbit_per_eV_per_atom": 0.49, "dimensions_of_bonding": 3, "is_polar": false, "nearest_neighbours_Å": {"Au–Ge": 2.63, "Ba–Ge": 3.55}, "neighbours": {"Ba": "8 Ge at 3.55 Å and 10 Au (8 at 3.61 and 2 at 3.88 Å)", "Au": "4 Ge at 2.63 Å, 1 Au at 2.90 Å and 5 Ba (4 at 3.61 and 1 at 3.88 Å)", "Ge": "4 Au at 2.63 Å, 4 Ge at 3.30 Å and 4 Ba at 3.55 Å"}, "lowest_mixture_of_other_formulas": [{"formula": "BaAu3Ge", "space_group": "P4/nmm", "share_of_atoms": 0.578, "formation_energy_eV_per_atom": -0.582, "structure_is_by_analogy": true}, {"formula": "Ba4Au3Ge20", "space_group": "Pm-3n", "share_of_atoms": 0.304, "formation_energy_eV_per_atom": -0.365, "structure_is_from": "the Materials Project"}, {"formula": "Ba2AuGe3", "space_group": "Fmmm", "share_of_atoms": 0.118, "formation_energy_eV_per_atom": -0.731, "structure_is_from": "OQMD"}], "energy_above_that_mixture_meV_per_atom": 47}, "structure": {"cell": {"a": 4.674, "c": 10.665}, "sites": [["Ba", "2a", 0, 0, 0], ["Au", "4e", 0, 0, 0.3641], ["Ge", "4d", 0, 0.5, 0.25]], "relaxed_in": "r²SCAN", "before_relaxation": {"source": "a calculated one from the Alexandria database", "space_group": "I4/mmm", "cell": {"a": 4.712, "c": 10.836}, "sites": [["Ba", "2a", 0, 0, 0], ["Au", "4e", 0, 0, 0.366], ["Ge", "4d", 0, 0.5, 0.25]]}}, "notes_on_the_results": {"notes": ["Another structure of this formula, one built by analogy with a form of BaAu₂Sn₂, in space group P4/nmm, lies 39 meV per atom below the crystal. That structure has a formation energy of −0.526 eV per atom and 22.7 Å³ per atom, and is listed with 10 atoms in its primitive cell. On its own mesh of k-points, that structure's gap is zero in r²SCAN.", "No lower state came from starting with parallel spins."]}, "run_times": {"relaxation_and_ground_state": ["The learned potential PET-MAD, first guess at the structure, which DFT may not use (5 atoms): 10 s on 4 vCPUs (Intel Xeon).", "Our DFT code, r²SCAN single point, 5 runs (5 atoms): from 10 s (288 k-points, light settings) to 23 s (288 k-points, spin-polarised, light settings) on 4 vCPUs (Intel Xeon), summing to 79 s.", "Our DFT code, r²SCAN relaxation (5 atoms, 400 k-points, 5 steps): 17 s on 4 vCPUs (Intel Xeon).", "Our DFT code, r²SCAN relaxation (5 atoms, 864 k-points, 5 steps): 9 s on 16 vCPUs (AMD EPYC).", "Our DFT code, r²SCAN single point with band energies (5 atoms, 400 k-points, bands at 199 k-points): 18 s on 4 vCPUs (AMD EPYC).", "Our DFT code, r²SCAN single point with density of states (5 atoms, 147 k-points, 1,176-point k-mesh for the density of states): 26 s on 4 vCPUs (Intel Xeon).", "Our DFT code, r²SCAN+SOC single point with density of states (5 atoms, 147 k-points, 1,176-point k-mesh for the density of states): 12 s on 16 vCPUs (AMD EPYC).", "Together these used 16 vCPU-minutes."]}}